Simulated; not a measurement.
{"film": "amorphous In–Ga–Zn oxide (In:Ga:Zn = 1:1:2)", "defect": "one added H", "method": "Plane-wave PAW DFT in VASP 6.6.1, with the potentials In_d, Ga_d_GW, Zn, O and H, at 450 eV, in a periodic amorphous cell of about 72 metal atoms, made self-consistent at the one k-point (¼, ¼, ¼). Each run begins with a rough one in PBEsol, which in a charged cell gives a BRMIX warning, as it starts from neutral atoms. Every run is a single point at a structure that r²SCAN relaxed in our DFT code, in a cell that a learned potential had quenched. A defect's structure is a minimum from a search about one site. It needn't be the lowest there, nor its charge the stable one. The cell has one defect for about 100 O, and a uniform background cancels any charge. Its O are matched to the perfect film's by the least movement, which also names any vacant site, and a distance from the defect is from the nearest of that site and its H. r²SCAN and LAK are meta-GGAs, and HSE06 is a screened hybrid. A shift is a core electron's binding energy, as XPS sees it, less its element's mean in the perfect cell. An initial-state shift has no hole, and is that of the depth of r²SCAN's 1s level, for the metals too. A shift with the hole comes from the cost in total energy of taking an electron from one atom's O 1s, In 3d, Ga 2p or Zn 2p shell and out of the cell, while the valence electrons relax, without spin, and the atoms and the other core electrons are held. That cost less the 1s level's depth is set against its mean over eight O, or two atoms of that metal, drawn at random from the perfect cell, and the difference is added to the initial-state shift. A defect's cell is aligned with the perfect one on the levels of the half of the atoms that lie furthest from the defect. The atoms described are any hydroxyl's O, the nearest metal to any H on metal and, where electrons are trapped, the nearby metal or pair of metals whose spheres gain most s electrons in r²SCAN. Beside an H, those must also match the metals that hold the electrons in our DFT code. If that leaves no O or no metal, the most changed one is added, which is that within 4 Å whose 1s level the defect moves most, up or down. In, Ga and Zn count as bonded to O within 2.65, 2.35 and 2.5 Å, and to H within 2.45, 2.2 and 2.25, and H to O within 1.3.", "film's_making": "The film is modelled by 8 cubic, periodic and stoichiometric cells of 162 atoms, with no surface and no hydrogen of their own. A learned potential cooled each from a melt, at 30 K/ps from 1,900 to 700 K, at no pressure. Most compositions were cooled more slowly, but those like this one then tend to crystallise. r²SCAN relaxed the cells to zero pressure, though a cube keeps a shear stress of about 1 GPa, and aged them: it put a vacancy (neutral, and +2) or a proton at each O, or a hydride beside each metal atom, relaxed, undid that and relaxed again, and kept any form that was over 0.04 eV lower with no O–O or metal–metal bond. A wider search can still find lower ones. A sputtered or ALD film isn't made so, and its structure may differ.", "known_errors": "An initial-state shift can have the wrong sign beside a defect: in our first 450 or so defects, r²SCAN's hole added 0.4 to 1.0 eV at a hydroxyl, and took 0.3 to 1.0 eV from a metal with trapped electrons, 0.2 ± 0.1 from a hydride's metal and 0.1 ± 0.2 from an O beside a vacancy. Beside a charged defect that was alone, with no free carriers, the shifts would be roughly 0.2 eV higher for each positive charge and lower for each negative one, which can be 100% of them, and that isn't added. The few drawn atoms leave the zero of the shifts with a hole unsure by about 0.04 eV, or 8% of a shift of 0.5 eV. In five defects' cells, a cutoff of 600 eV or four k-points moved r²SCAN's shifts by at most 0.01 eV, or 2% of their mean size. Between gases, such shifts were within about 5% of those of PySCF with all electrons, though each metal had only two or three gases. No larger cell was tried, and no second code has repeated a film.", "lab_check": "Against hydroxyls' measured O 1s shifts in eight crystalline hydroxides and oxyhydroxides, r²SCAN's were 14% (0.16 eV) off on average, mostly too small, which passes our bar of 25%. LAK's and HSE06's were 12% off. In amorphous InGaZnO₄, ZnGa₂O₄ and ZnAl₂O₄, seven separations of O 1s from a metal's line, less the same in that metal's own oxide, were 92% (0.23 eV) off in r²SCAN, which misses that bar, though the sources themselves scatter by 0.1 to 0.3 eV. The shifts of metal–metal bonds in GaSe and InSe had the right sign and were 33% too small, but are too few for a test. No shift at a vacancy or a hydride was checked.", "series": "XPS shifts: added H atoms in amorphous In–Ga–Zn oxide (In:Ga:Zn = 1:1:2)", "cell": {"name": "cell 1, site 73", "atoms_with_no_defect": "In18 Ga18 Zn36 O90", "side_Å": 12.81, "film's_density_g/cm³": 5.67}, "charge": "−1", "hydrogen_is": "H on metal", "atoms_within_4_Å_of_the_defect_or_described_below,_by_their_numbers_in_this_cell,_xyz_in_Å": "H 162: 0.00 0.00 0.00; Zn 55: -1.47 0.68 -0.45; In 15: 0.86 -0.31 -1.74; Zn 47: 2.27 0.19 0.96; O 151: 1.32 -1.38 1.61; O 131: -0.57 1.18 -2.20; O 83: 1.66 2.05 0.74; O 126: 0.51 -2.40 -1.26; O 157: -2.43 -1.03 -0.96; O 100: 2.72 -0.37 -0.85; O 134: -2.24 1.74 0.93; Ga 24: 1.30 -2.73 0.42; Zn 65: -0.13 -1.17 2.83; O 73: -2.14 -0.91 2.28; Zn 61: -1.42 -2.71 -1.27; Zn 59: 0.78 2.25 2.42; O 160: 0.28 0.66 3.43; In 11: -3.31 -1.70 0.80", "about_this_form": ["This form came from a search for H on metal, which usually isn't the lowest at this charge: in r²SCAN a hydroxyl beside a metal–metal bond is often lower."], "atoms": [{"line": "O 1s of atom 131", "is": "the most changed O within 4 Å", "neighbours_(and_how_many_O_each_metal_has)": "Zn at 2.03 Å (3 O), In at 2.11 Å (4 O), In at 2.19 Å (6 O), In at 2.25 Å (6 O)", "from_the_defect_Å": 2.56, "in_the_perfect_film": "Zn at 1.94 Å (4 O), In at 2.05 Å (4 O), In at 2.33 Å (6 O), In at 2.34 Å (6 O)", "moved_from_there_Å": 0.18, "initial-state_shift_in_r²SCAN_eV": -0.04, "of_which_the_change_from_the_perfect_film_eV": -0.64, "shift_with_the_hole_eV": {"r²SCAN": -0.35, "LAK": -0.34, "HSE06": -0.34}}, {"line": "Zn 2p of atom 55", "is": "the nearest metal to an H on metal", "neighbours": "O at 1.90, 2.03 and 2.03 Å; H at 1.68 Å; nearest metal In at 2.84 Å", "from_the_defect_Å": 1.68, "in_the_perfect_film": "O at 1.87, 1.94, 1.99 and 2.17 Å; nearest metal Zn at 3.06 Å", "moved_from_there_Å": 0.51, "initial-state_shift_in_r²SCAN_eV": 0.18, "of_which_the_change_from_the_perfect_film_eV": -0.1, "shift_with_the_hole_eV": {"r²SCAN": -0.13, "LAK": -0.17, "HSE06": -0.15}}], "other_atoms_within_4_Å": {"columns": "the atom (and its neighbours), its distance from the defect in Å, its initial-state shift in r²SCAN, and the change in that from the perfect film, in eV", "rows": ["In 15 (4 O and 1 H, was 4 O) 1.97 0.27 -0.35", "Zn 47 (4 O) 2.48 -0.16 -0.04", "O 151 (GaZn2) 2.50 -0.40 -0.12", "O 83 (GaZn2) 2.74 -0.32 -0.14", "O 126 (InGaZn2, was InGaZn) 2.76 0.01 -0.12", "O 157 (In2Zn2) 2.81 0.08 -0.11", "O 100 (InZn2) 2.88 -0.41 -0.30", "O 134 (InZn3) 2.99 -0.08 -0.10", "Ga 24 (4 O) 3.05 -0.44 -0.10", "Zn 65 (4 O) 3.07 0.03 0.01", "O 73 (In2Zn2) 3.26 0.23 0.05", "Zn 61 (4 O) 3.32 -0.07 0.01", "Zn 59 (4 O) 3.39 -0.01 -0.06", "O 160 (InZn2) 3.50 -0.24 -0.03", "In 11 (5 O) 3.80 0.30 0.04"]}, "initial-state_shifts_in_r²SCAN_of_the_cell's_90_O": {"mean_change_from_the_perfect_film_of_the_9_within_4_Å_eV": -0.17, "greatest_eV": {"here": 0.73, "at_the_same_sites_in_the_perfect_film": 0.79}, "number_over_+0.8_eV": {"here": 0, "at_the_same_sites_in_the_perfect_film": 0}}, "rough_addition_to_the_shifts_beside_the_defect_if_it_were_alone,_with_no_background_or_free_carriers,_as_a_point_charge_in_the_film's_calculated_static_permittivity_eV": -0.23, "mean_seconds_for_one_hole_on_16_vCPUs,_with_the_last_two_starting_from_r²SCAN's_orbitals": {"the start in PBEsol": 238, "r²SCAN": 401, "LAK": 512, "HSE06": 2386}, "run_times": ["r²SCAN ground state, with core levels and field gradients, in VASP, 2 runs (162 to 163 atoms): 581 to 607 s each on 16 vCPUs (AMD EPYC).", "single points with a core hole in r²SCAN, then LAK, then HSE06, in VASP, 2 runs (163 atoms): 2,999 to 4,079 s each on 16 vCPUs (AMD EPYC, Intel Xeon).", "LAK ground state, with core levels and field gradients, in VASP (163 atoms): 955 s on 16 vCPUs (AMD EPYC).", "HSE06 ground state, with core levels and field gradients, in VASP (163 atoms): 3,073 s on 16 vCPUs (Intel Xeon)."]}